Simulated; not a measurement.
{"formula": "Fe2VGa", "space_group": "Fm-3m", "property": "relaxed structure and formation energy", "method": {"name": "r²SCAN", "program": "dft", "known_error": "On magnetic metals in our tests, it missed measured formation enthalpies by 0.08 eV per atom and volumes by 2% on average."}, "notes": ["A learned potential took the relaxation's first steps, and DFT finished it. No distortion of lower symmetry was looked for, except any that an order of spins or orbitals brings, so the crystal may be unstable against one.", "The hull is built from a list of measured and predicted phases of these elements, in the same method. Most of those were relaxed by a learned potential and then loosely by DFT, which in a few left the potential's cell as it was.", "In our tests the cohesive energies of 22 transition metals missed by 0.4 eV per atom on average, and a compound carries its elements' errors in proportion.", "The states at the Fermi level are averaged over about 0.1 eV.", "Our list of phases has no other structure of this formula, so none was compared.", "r²SCAN puts the magnetic metals Cr, Fe and Co too low in energy beside many of their compounds, so one that has been made can seem unstable, most of all where that element is among its competing phases. In our tests, the formation energies of CoSb, Co₂P, Zr₂Co, HfCo₂, FeGe, FeSi and Cr₃Si lay about 0.1 to 0.2 eV per atom above measured ones, but those of Pt's alloys with Cr or Fe (CrPt₃, FePt, FePt₃ and Fe₃Pt) lay about as far below.", "r²SCAN can give a metal moments that are too large, or that the real one lacks, and can choose the wrong order."], "caution": "Some of these results are doubtful; see the notes after them.", "values": {"formation_energy_eV_per_atom": -0.163, "energy_above_hull_meV_per_atom": 16, "cohesive_energy_eV_per_atom": 4.37, "band_gap_eV": 0.0, "states_at_fermi_level_per_eV_per_atom": 0.35, "unenhanced_sommerfeld_coefficient_mJ_per_K2_per_mol_of_atoms": 0.82, "density_g_per_cm3": 7.93, "volume_Å3_per_atom": 12.16, "magnetic_order": "antiferromagnetic", "kind_of_order_is_decided_in_this_method": true, "net_moment_μB_per_formula_unit": 0.0, "dimensions_of_bonding": 3, "is_polar": false, "nearest_neighbours_Å": {"Fe–Ga": 2.51, "Fe–V": 2.51}, "neighbours": {"Fe": "4 V at 2.51 Å, 4 Ga at 2.51 Å and 6 Fe at 2.90 Å", "V": "8 Fe at 2.51 Å and 6 Ga at 2.90 Å", "Ga": "8 Fe at 2.51 Å and 6 V at 2.90 Å"}, "lowest_mixture_of_other_formulas": [{"formula": "Fe3Ga", "space_group": "Pm-3m", "share_of_atoms": 0.4, "formation_energy_eV_per_atom": -0.126, "structure_is_from": "the Materials Project"}, {"formula": "VFe2", "space_group": "I4/mmm", "share_of_atoms": 0.3, "formation_energy_eV_per_atom": -0.127, "structure_is_by_analogy": true}, {"formula": "VGa", "space_group": "P4/mmm", "share_of_atoms": 0.3, "formation_energy_eV_per_atom": -0.301, "structure_is_by_analogy": true}], "energy_above_that_mixture_meV_per_atom": 16}, "structure": {"cell": {"a": 5.794}, "sites": [["Fe", "8c", 0.25, 0.25, 0.25], ["V", "4a", 0, 0, 0], ["Ga", "4b", 0.5, 0.5, 0.5]], "relaxed_in": "r²SCAN", "before_relaxation": {"source": "a calculated one from the Materials Project", "space_group": "Fm-3m", "cell": {"a": 5.664}, "sites": [["Fe", "8c", 0.25, 0.25, 0.25], ["V", "4a", 0, 0, 0], ["Ga", "4b", 0.5, 0.5, 0.5]]}}, "measured": ["The measured isomer shift of its Fe atoms is 0.161 mm/s, against α-iron, at room temperature, by Mössbauer spectroscopy, on a polycrystal (Lue et al., arXiv:cond-mat/0211416, 2002)."], "notes_on_the_results": {"notes": ["The formation energy is relative to ferromagnetic bcc Fe, bcc V and α-Ga.", "The relaxed crystal is itself among the listed phases, one from the Materials Project, and the Materials Project or the COD lists a sample in its space group.", "In its magnetic order, a distortion strains the crystal by up to 0.8%, which is averaged out in the structure that is given."]}, "run_times": {"relaxation_and_ground_state": ["r²SCAN single point, 17 runs: from 2 s (4 atoms, 1,024 k-points, light settings) to 2.8 min (8 atoms, 512 k-points, spin-polarised, light settings) on 4 vCPUs, summing to 11 min.", "r²SCAN relaxation (4 atoms, 9×9×9 k-mesh, spin-polarised, 4 steps): 17 s on 4 vCPUs (AMD EPYC).", "r²SCAN relaxation, 3 runs (spin-polarised, 7 steps): from 42 s (8 atoms, 392 k-points) to 1.7 min (4 atoms, 17×17×17 k-mesh) on 16 vCPUs, summing to 3.2 min.", "r²SCAN single point with band energies (8 atoms, 864 k-points, bands at 205 k-points, spin-polarised): 25 s on 16 vCPUs (AMD EPYC).", "Together these used 1.7 vCPU-hours."]}}